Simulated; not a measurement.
{"series": "Guests making the same hops into vacancies of amorphous TiN, in which only the guest changes", "guest": "Y", "host": "amorphous TiN", "what": "One Y atom on a site of Ti, hopping into a vacancy of that site's element beside it. A real glass needn't diffuse by vacancies, which can close up, above all when it's warm.", "method": "Plane-wave PAW DFT in our DFT code, in neutral cells at the host's own lattice, with a Gaussian smearing of 0.1 eV and no vibrational terms. r²SCAN relaxed the atoms to about 0.025 eV/Å, and ran climbing-image elastic bands to 0.06, at the one k-point (¼, ¼, ¼) and without the program's default test that a top has only one unstable direction. Its energies are single points with a search for lower electronic states, on a shifted 2×2×2 mesh, with a smooth cutoff centred on 510 eV, and are extrapolated to no smearing. PBEsol and RPBE have the same structures, scaled to the host's volume in that functional, with no relaxation or search of their own, so a very low barrier can come out negative. They start from r²SCAN's state, or for a foreign guest from V to Ni afresh, with a moment on it.", "search": "The learned potential PET-MAD-S 1.6 tried 16 random vacancies, each with up to three of its nearest like atoms. 15 stayed open at both ends of a hop with a barrier, and each took its easiest such hop. r²SCAN ran 8 of them for the host's own atom, and these are among those that it confirmed. So they aren't a fair sample of all its sites, and probably favour that atom over a guest. A guest starts from that atom's band. The potential also relaxed three bowed paths for it, and r²SCAN ran the lowest that went another way, if that was about as low. Other neighbours' hops, and the vacancy's way back round the guest, weren't tried.", "definitions": "The substitution energy is that of exchanging a host atom for the guest, with both elements as reservoirs. It and the binding count from any lower state to which the host relaxed once its atom was put back (host_settled_by_eV). A vacancy's formation energy is against its own element too. The binding is positive where the guest makes the vacancy cheaper to form. The barrier is the path's top over its start. The activation over the host's own atom is the guest's barrier, less that atom's on the same hop and less the binding. An element's reference is its crystal, relaxed in each functional: hexagonal close-packed Y (μB an atom: 0.7 in r²SCAN, though the real metal is no magnet); hexagonal close-packed Ti. A rate is (kT/h) exp(−barrier/kT), with that prefactor assumed, for a guest that is already at the start. It ignores the hop back, and so is no rate of diffusion. Neighbours lie within 0.45 Å of the sum of the two covalent radii. Charges and volumes are Bader's, and are null where the program warned of unstable basins at or beside the guest, and for Be, whose charges proved erratic. Moments are Hirshfeld's, and in a host that is otherwise no magnet a small one on the cell alone may be an artefact. atoms_near lists those within 3.6 Å of the guest, by their x, y and z from it in Å. band is at the one k-point, and gives each image's distance of the guest from its start in Å, and its energy in eV. Of the other bands, an unfinished one was usually stopped as too high, so its top is no saddle, and one to no well ends under 0.05 eV below its top. band's_warnings are the program's own codes. estimated_change_at_a_relaxed_volume_eV comes from the pressures and the bulk modulus, and isn't included in any value.", "lab_check": "This sort of host hasn't been checked. In metallic glasses, changes between guests in the main method's mean activation over the host's own atom missed those in measured activation energies of diffusion by 105% of their size.", "known_errors": "Sites differ, and one guest's barriers in one host scatter by a median 60% of their mean. A missed path leaves a barrier too high. Twice as many bowed paths from another seed moved 48 barriers by a mean of 0.000 eV (0.0% of their mean size). Going from the one k-point to the mesh moved 1309 barriers of voids and vacancies by a mean of 0.05 eV (5% of their mean size), and a 3×3×3 mesh then moved 16 voids' barriers by a mean of 0.02 eV (1% of their mean size). VASP's r²SCAN, on the same structures, differed from 23 barriers by a mean of 0.005 eV (0.5% of their mean size). The test of a top's order left 13 voids' barriers unchanged, 12 of them in metallic glasses. Three more, in trial cells of nitrides, gave no comparison, as the repeat found a lower start. No larger cell was tried.", "the_host": {"cells": "2 periodic cells with no surface, chosen from four or five for a low energy and no strong Bragg peak, though so small a cell can be partly ordered or demixed. Learned potentials quenched them from the melt (PET-MAD-S 1.6 at about 700 and 2000 K/ps), with springs to keep hot anions from pairing. The learned PET-MAD-S 1.6 annealed each briefly and kept whichever of 340 or more local disturbances, swaps of unlike atoms among them, lowered it, and r²SCAN relaxed it to about zero stress. Such a glass can still settle further, and a deposited film can be more porous, less pure or crystalline.", "atoms_in_a_cell": {"N": 60, "Ti": 60}, "in_r²SCAN_without_spin": {"density_g_cm3": 4.77, "one_cell's_rough_bulk_modulus_GPa": 200, "states_at_the_Fermi_level_per_eV_and_atom": 0.4, "mean_Bader_charges_e": {"N": -1.73, "Ti": 1.73}}}, "over_the_hops": {"on_Ti_sites": {"substitution_energy_eV": {"count": 4, "mean": {"r²SCAN": 0.46, "PBEsol": 0.51, "RPBE": 0.42}, "r²SCAN's_range": [0.29, 0.79], "r²SCAN's_standard_error": 0.11, "methods'_agreement_beyond_0.05_eV": {"on_each_member's_sign": {"agree": 4, "disagree": 0}, "on_each_pair's_order": {"agree": 4, "disagree": 1, "too_close_to_tell": 1}}}, "binding_to_the_vacancy_eV": {"count": 4, "mean": {"r²SCAN": 0.31, "PBEsol": 0.31, "RPBE": 0.34}, "r²SCAN's_range": [-0.39, 0.71], "r²SCAN's_standard_error": 0.24, "methods'_agreement_beyond_0.05_eV": {"on_each_member's_sign": {"agree": 4, "disagree": 0}, "on_each_pair's_order": {"agree": 4, "disagree": 0, "too_close_to_tell": 2}}}, "barrier_eV": {"count": 4, "mean": {"r²SCAN": 0.98, "PBEsol": 1.01, "RPBE": 0.91}, "r²SCAN's_range": [0.82, 1.09], "r²SCAN's_standard_error": 0.06, "methods'_agreement_beyond_0.05_eV": {"on_each_member's_sign": {"agree": 4, "disagree": 0}, "on_each_pair's_order": {"agree": 3, "disagree": 1, "too_close_to_tell": 2}}}, "activation_over_the_host's_own_atom_eV": {"count": 4, "mean": {"r²SCAN": -0.67, "PBEsol": -0.69, "RPBE": -0.58}, "r²SCAN's_range": [-1.63, 0.05], "r²SCAN's_standard_error": 0.36, "methods'_agreement_beyond_0.05_eV": {"on_each_member's_sign": {"agree": 3, "disagree": 0, "too_close_to_tell": 1}, "on_each_pair's_order": {"agree": 6, "disagree": 0}}}}}, "hops": [{"hop": 1, "cell": 1, "between_sites_of": "Ti", "barrier_eV": {"r²SCAN": 1.09, "PBEsol": 1.08, "RPBE": 0.99}, "end_over_start_eV": {"r²SCAN": 0.78, "PBEsol": 0.87, "RPBE": 0.76}, "substitution_energy_eV": {"r²SCAN": 0.29, "PBEsol": 0.34, "RPBE": 0.23}, "binding_to_the_vacancy_eV": {"r²SCAN": 0.49, "PBEsol": 0.6, "RPBE": 0.47}, "activation_over_the_host's_own_atom_eV": {"r²SCAN": -0.34, "PBEsol": -0.47, "RPBE": -0.29}, "barrier_of_the_host's_own_atom_eV": {"r²SCAN": 0.94, "PBEsol": 0.95, "RPBE": 0.81}, "log10_of_the_hop's_rate_per_s": {"100 °C": {"r²SCAN": -1.9, "PBEsol": -1.7, "RPBE": -0.5, "spread": 1.4}, "400 °C": {"r²SCAN": 5.0, "PBEsol": 5.1, "RPBE": 5.7, "spread": 0.7}}, "in_r²SCAN": {"with_no_vacancy": {"distance_from_the_site_Å": 0.0, "neighbours": {"N": {"count": 6, "shortest_Å": 2.2, "mean_Å": 2.33}, "Ti": {"count": 12, "shortest_Å": 2.77, "mean_Å": 3.32}}, "charge_e": 1.89, "volume_Å³": 12.2, "moment_μB": 0.0}, "at_the_start": {"neighbours": {"N": {"count": 6, "shortest_Å": 2.23, "mean_Å": 2.36}, "Ti": {"count": 11, "shortest_Å": 2.8, "mean_Å": 3.37}}, "charge_e": 1.98, "volume_Å³": 12.7, "moment_μB": 0.0}, "at_the_top": {"neighbours": {"N": {"count": 5, "shortest_Å": 2.15, "mean_Å": 2.42}, "Ti": {"count": 10, "shortest_Å": 2.9, "mean_Å": 3.31}}, "charge_e": 1.93, "volume_Å³": 13.8, "moment_μB": 0.0}, "moving_most_across_the_top": "the guest", "at_the_end": {"neighbours": {"N": {"count": 5, "shortest_Å": 2.2, "mean_Å": 2.43}, "Ti": {"count": 13, "shortest_Å": 2.95, "mean_Å": 3.41}}, "charge_e": 1.84, "volume_Å³": 13.8, "moment_μB": 0.0}, "jump_Å": 1.98, "neighbours_left_behind": 7, "other_atoms_that_moved_over_1_Å": [], "band": [[0.0, 0.0], [0.1, 0.14], [0.6, 0.78], [1.1, 1.15], [1.5, 1.06], [1.8, 0.96], [2.0, 0.82]], "moved_with_spin": false, "rise_in_the_cell's_pressure_from_start_to_top_GPa": 0.11, "estimated_change_at_a_relaxed_volume_eV": {"barrier": -0.01}}}, {"hop": 2, "cell": 1, "between_sites_of": "Ti", "barrier_eV": {"r²SCAN": 0.98, "PBEsol": 0.85, "RPBE": 0.87}, "end_over_start_eV": {"r²SCAN": 0.15, "PBEsol": 0.0, "RPBE": 0.09}, "substitution_energy_eV": {"r²SCAN": 0.37, "PBEsol": 0.46, "RPBE": 0.31}, "binding_to_the_vacancy_eV": {"r²SCAN": 0.71, "PBEsol": 0.63, "RPBE": 0.71}, "activation_over_the_host's_own_atom_eV": {"r²SCAN": -0.77, "PBEsol": -0.93, "RPBE": -0.64}, "barrier_of_the_host's_own_atom_eV": {"r²SCAN": 1.05, "PBEsol": 1.15, "RPBE": 0.8}, "vacancy's_formation_energy_with_no_guest_eV": {"r²SCAN": 2.95, "PBEsol": 3.41, "RPBE": 2.58}, "log10_of_the_hop's_rate_per_s": {"100 °C": {"r²SCAN": -0.4, "PBEsol": 1.5, "RPBE": 1.1, "spread": 1.9}, "400 °C": {"r²SCAN": 5.8, "PBEsol": 6.8, "RPBE": 6.6, "spread": 1.0}}, "in_r²SCAN": {"with_no_vacancy": {"distance_from_the_site_Å": 0.1, "neighbours": {"N": {"count": 5, "shortest_Å": 2.22, "mean_Å": 2.33}, "Ti": {"count": 12, "shortest_Å": 2.9, "mean_Å": 3.25}}, "charge_e": 1.76, "volume_Å³": 13.1, "moment_μB": 0.0}, "at_the_start": {"neighbours": {"N": {"count": 6, "shortest_Å": 2.18, "mean_Å": 2.42}, "Ti": {"count": 12, "shortest_Å": 3.04, "mean_Å": 3.42}}, "charge_e": 1.95, "volume_Å³": 13.4, "moment_μB": 0.0, "cell's_moment_μB": 0.5, "atoms_near": "N 1.82 1.12 -0.46; N 0.19 -1.71 -1.48; N -1.41 1.39 1.20; N -0.71 0.98 -2.23; N -1.83 -1.59 0.78; N 1.00 -1.89 1.62; Ti 0.80 -0.22 -2.92; Ti -2.72 0.05 1.41; Ti -0.09 -3.14 0.11; Ti -0.35 1.13 2.92; Ti -0.90 -1.90 2.49; Ti -2.65 0.83 -2.06; Ti 2.82 1.55 1.36; Ti -1.58 -2.22 -2.26; Ti 3.41 0.20 -1.07"}, "at_the_top": {"neighbours": {"N": {"count": 4, "shortest_Å": 2.11, "mean_Å": 2.36}, "Ti": {"count": 10, "shortest_Å": 3.0, "mean_Å": 3.44}}, "charge_e": 1.92, "volume_Å³": 15.1, "moment_μB": 0.0, "cell's_moment_μB": 0.4, "atoms_near": "N 2.10 -0.02 0.15; N -1.15 0.31 1.83; N -0.67 0.02 -2.22; N 0.44 -2.62 -0.95; Ti 1.05 -1.36 -2.46; Ti -2.49 -0.41 -1.64; N 1.01 2.51 -1.50; Ti 2.60 1.96 -0.19; Ti -2.41 -1.13 1.94; N -0.97 3.05 0.78; Ti 0.44 1.49 -3.01; N -1.50 -2.76 1.35; Ti -0.03 0.03 3.45; Ti -1.62 2.14 2.34"}, "moving_most_across_the_top": "the guest", "at_the_end": {"neighbours": {"N": {"count": 5, "shortest_Å": 2.23, "mean_Å": 2.33}, "Ti": {"count": 11, "shortest_Å": 2.92, "mean_Å": 3.34}}, "charge_e": 1.88, "volume_Å³": 14.1, "moment_μB": 0.0}, "jump_Å": 2.06, "neighbours_left_behind": 9, "other_atoms_that_moved_over_1_Å": [], "band": [[0.0, 0.0], [0.2, 0.09], [0.5, 0.35], [0.9, 0.75], [1.3, 1.04], [1.6, 0.67], [2.0, 0.24], [2.1, 0.21]], "moved_with_spin": false, "rise_in_the_cell's_pressure_from_start_to_top_GPa": 0.25, "estimated_change_at_a_relaxed_volume_eV": {"barrier": -0.02}}}, {"hop": 3, "cell": 2, "between_sites_of": "Ti", "barrier_eV": {"r²SCAN": 1.02, "PBEsol": 1.23, "RPBE": 1.01}, "end_over_start_eV": {"r²SCAN": -0.23, "PBEsol": -0.09, "RPBE": -0.13}, "substitution_energy_eV": {"r²SCAN": 0.79, "PBEsol": 0.88, "RPBE": 0.73}, "binding_to_the_vacancy_eV": {"r²SCAN": 0.44, "PBEsol": 0.45, "RPBE": 0.48}, "activation_over_the_host's_own_atom_eV": {"r²SCAN": -1.63, "PBEsol": -1.47, "RPBE": -1.39}, "barrier_of_the_host's_own_atom_eV": {"r²SCAN": 2.2, "PBEsol": 2.25, "RPBE": 1.92}, "vacancy's_formation_energy_with_no_guest_eV": {"r²SCAN": 2.98, "PBEsol": 3.53, "RPBE": 2.64}, "log10_of_the_hop's_rate_per_s": {"100 °C": {"r²SCAN": -0.8, "PBEsol": -3.7, "RPBE": -0.7, "spread": 3.0}, "400 °C": {"r²SCAN": 5.5, "PBEsol": 3.9, "RPBE": 5.6, "spread": 1.7}}, "in_r²SCAN": {"with_no_vacancy": {"distance_from_the_site_Å": 0.2, "neighbours": {"N": {"count": 6, "shortest_Å": 2.2, "mean_Å": 2.35}, "Ti": {"count": 14, "shortest_Å": 2.81, "mean_Å": 3.37}}, "charge_e": 1.88, "volume_Å³": 12.5, "moment_μB": 0.0}, "at_the_start": {"neighbours": {"N": {"count": 6, "shortest_Å": 2.21, "mean_Å": 2.39}, "Ti": {"count": 12, "shortest_Å": 3.13, "mean_Å": 3.35}}, "charge_e": 1.97, "volume_Å³": 12.8, "moment_μB": 0.0}, "at_the_top": {"neighbours": {"N": {"count": 5, "shortest_Å": 2.14, "mean_Å": 2.43}, "Ti": {"count": 11, "shortest_Å": 3.01, "mean_Å": 3.42}}, "charge_e": 2.0, "volume_Å³": 13.9, "moment_μB": 0.0}, "moving_most_across_the_top": "the guest", "at_the_end": {"neighbours": {"N": {"count": 6, "shortest_Å": 2.23, "mean_Å": 2.32}, "Ti": {"count": 11, "shortest_Å": 3.02, "mean_Å": 3.27}}, "charge_e": 1.97, "volume_Å³": 12.4, "moment_μB": 0.0}, "jump_Å": 2.26, "neighbours_left_behind": 10, "other_atoms_that_moved_over_1_Å": [], "band": [[0.0, 0.0], [0.1, 0.11], [0.2, 0.0], [0.3, 0.14], [0.5, 0.27], [1.2], [2.0, 0.11], [2.3, -0.13]], "moved_with_spin": false, "rise_in_the_cell's_pressure_from_start_to_top_GPa": 0.7, "estimated_change_at_a_relaxed_volume_eV": {"barrier": -0.05}}}, {"hop": 4, "cell": 2, "between_sites_of": "Ti", "barrier_eV": {"r²SCAN": 0.82, "PBEsol": 0.89, "RPBE": 0.75}, "end_over_start_eV": {"r²SCAN": -0.7, "PBEsol": -0.64, "RPBE": -0.62}, "substitution_energy_eV": {"r²SCAN": 0.4, "PBEsol": 0.36, "RPBE": 0.42}, "binding_to_the_vacancy_eV": {"r²SCAN": -0.39, "PBEsol": -0.44, "RPBE": -0.31}, "activation_over_the_host's_own_atom_eV": {"r²SCAN": 0.05, "PBEsol": 0.12, "RPBE": 0.01}, "barrier_of_the_host's_own_atom_eV": {"r²SCAN": 1.16, "PBEsol": 1.21, "RPBE": 1.05}, "vacancy's_formation_energy_with_no_guest_eV": {"r²SCAN": 2.35, "PBEsol": 2.69, "RPBE": 1.91}, "log10_of_the_hop's_rate_per_s": {"100 °C": {"r²SCAN": 1.8, "PBEsol": 0.9, "RPBE": 2.8, "spread": 1.9}, "400 °C": {"r²SCAN": 7.0, "PBEsol": 6.5, "RPBE": 7.5, "spread": 1.0}}, "host_settled_by_eV": {"r²SCAN": 0.24}, "in_r²SCAN": {"with_no_vacancy": {"distance_from_the_site_Å": 0.5, "neighbours": {"N": {"count": 5, "shortest_Å": 2.24, "mean_Å": 2.34}, "Ti": {"count": 11, "shortest_Å": 2.9, "mean_Å": 3.29}}, "charge_e": 1.82, "volume_Å³": 13.8, "moment_μB": 0.0}, "at_the_start": {"neighbours": {"N": {"count": 5, "shortest_Å": 2.2, "mean_Å": 2.31}, "Ti": {"count": 9, "shortest_Å": 2.91, "mean_Å": 3.2}}, "charge_e": 1.86, "volume_Å³": 13.7, "moment_μB": 0.0, "cell's_moment_μB": 0.6}, "at_the_top": {"neighbours": {"N": {"count": 5, "shortest_Å": 2.07, "mean_Å": 2.43}, "Ti": {"count": 11, "shortest_Å": 2.99, "mean_Å": 3.39}}, "charge_e": 1.94, "volume_Å³": 14.5, "moment_μB": 0.0, "atoms_near": "N -0.96 -1.60 -0.88; N -0.54 1.76 1.02; N 2.19 -0.30 -0.26; N 0.41 0.97 -2.56; Ti 2.13 1.18 -1.73; N -0.33 -0.60 2.91; Ti -0.87 1.23 2.81; Ti 1.07 2.79 1.35; Ti 2.24 -1.88 -1.60; Ti -0.40 -3.30 -0.17; Ti -2.78 -1.83 -0.17; Ti 3.18 0.27 1.35; N -2.31 -0.21 -2.59; Ti -0.34 2.80 -2.07; N 1.51 3.08 -0.80; Ti -1.11 -1.92 -2.77"}, "moving_most_across_the_top": "the guest", "at_the_end": {"neighbours": {"N": {"count": 6, "shortest_Å": 2.14, "mean_Å": 2.4}, "Ti": {"count": 11, "shortest_Å": 2.86, "mean_Å": 3.3}}, "charge_e": 1.85, "volume_Å³": 13.1, "moment_μB": 0.0}, "jump_Å": 2.41, "neighbours_left_behind": 6, "other_atoms_that_moved_over_1_Å": [], "band": [[0.0, 0.0], [0.1, 0.13], [0.1, 0.09], [0.3, 0.18], [0.8, 0.57], [1.2, 0.81], [1.7, 0.43], [2.2, -0.13], [2.4, -0.43], [2.4, -0.76]], "moved_with_spin": false, "rise_in_the_cell's_pressure_from_start_to_top_GPa": 0.34, "estimated_change_at_a_relaxed_volume_eV": {"barrier": -0.03}}}], "run_times": ["r²SCAN relaxations and elastic bands in our DFT code, for a hop into a vacancy, 4 runs (119 atoms): 20 to 43 s each on one H200.", "searches for lower electronic states, and single points in r²SCAN, PBEsol and RPBE, in our DFT code, 6 runs (119 to 120 atoms): 33 to 145 s each on one H200.", "a search for paths on the learned potential PET-MAD-S 1.6, 4 runs (119 atoms): 593 to 850 s each on 4 vCPUs (AMD EPYC).", "r²SCAN relaxations and elastic bands in our DFT code, for a hop into a vacancy, 4 runs (119 atoms): 26 to 37 s each on one H100.", "searches for lower electronic states, and single points in r²SCAN, PBEsol and RPBE, in our DFT code, 9 runs (119 to 120 atoms): 40 to 135 s each on one H100.", "r²SCAN relaxations in our DFT code, of a guest on the host's site, 4 runs (120 atoms): 99 to 472 s each on 8 vCPUs (AMD EPYC, Intel Xeon).", "r²SCAN relaxation of an element's crystal in our DFT code, 2 runs (2 atoms): 12 to 22 s each on 8 vCPUs (AMD EPYC).", "PBEsol relaxation of an element's crystal in our DFT code, 2 runs (2 atoms): 8 to 14 s each on 8 vCPUs (AMD EPYC).", "RPBE relaxation of an element's crystal in our DFT code, 2 runs (2 atoms): 8 to 13 s each on 8 vCPUs (AMD EPYC)."]}